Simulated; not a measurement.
{"formula": "ZrS2I2", "space_group": "P-1", "property": "band gap", "method": {"name": "HSE06, without phonons or spin–orbit coupling, but for the values that name the coupling", "program": "dft", "known_error": "In our tests on 150 semiconductors to which it gave 1 to 4 eV, HSE06 missed the measured gap by 0.3 eV on average, and was up to about 1 eV too narrow in ionic ones."}, "notes": ["HSE06's band edges were sought on its k-mesh, at points where the ground state's bands lie at or near their edges, and where its own levels pointed to a narrower gap. So a place that symmetry doesn't fix is usually taken from those bands, and is only rough.", "The change that spin–orbit coupling makes to the gap is from HSE06 made self-consistent with it.", "In our tests on 16 gaps under 4 eV, HSE06 with the coupling was 0.2 eV narrower than measured on average, and it can be 1 eV narrower in an ionic crystal.", "Coordinates of k are in the reciprocal axes of the conventional cell."], "values": {"band_gap_eV": 2.04, "gap_type": "indirect", "valence_top_at": "near k = (0.14, −0.22, 0.47)", "conduction_bottom_at": "near k = (0.21, −0.11, 0.26)", "least_direct_gap_eV": 2.08, "least_direct_gap_at": "near k = (0.32, −0.09, 0.43)", "band_gap_with_spin_orbit_eV": 1.99, "least_direct_gap_with_spin_orbit_eV": 2.04}, "structure": {"cell": {"a": 7.163, "b": 7.181, "c": 7.864, "alpha": 67.21, "beta": 63.23, "gamma": 61.18}, "sites": [["Zr", "2i", 0.1369, 0.1347, 0.0015], ["S", "2i", 0.1326, 0.0498, 0.7097], ["S", "2i", 0.2915, 0.7776, 0.8878], ["I", "2i", 0.0321, 0.4136, 0.2513], ["I", "2i", 0.4329, 0.81, 0.2532]], "relaxed_in": "r²SCAN+rVV10", "starting_structure": "a calculated one from the Alexandria database"}, "ground_state": {"method": "r²SCAN+rVV10", "program": "dft", "energy_above_hull_meV_per_atom": 7, "band_gap_eV": 1.45, "band_gap_with_spin_orbit_eV": 1.42, "magnetic_order": "none"}, "notes_on_the_results": {"notes": ["At their nearest, the two edges' k-points lie 0.26 Å⁻¹ apart."]}, "run_times": {"this_property": ["HSE06 single point with band energies (10 atoms, 60 k-points, bands at 9 k-points): 37 s on 32 vCPUs (Intel Xeon).", "HSE06 single point with band energies (10 atoms, 12 k-points, bands at 3 k-points): 12 s on 16 vCPUs (Intel Xeon).", "HSE06+SOC single point with band energies (10 atoms, 12 k-points, bands at 3 k-points): 2.2 min on 16 vCPUs (Intel Xeon).", "Together these used 58 vCPU-minutes."]}}